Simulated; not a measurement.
{"formula": "Y3Ag3SnS8", "space_group": "R-3m", "property": "effective masses", "method": {"name": "r²SCAN without spin–orbit coupling or phonons, as the bare bands' conductivity masses, averaged over each edge's carriers at 300 K", "program": "The DFT code and BoltzTraP2 26.3.1"}, "notes": ["A carrier's mass is the harmonic mean over directions.", "The distance to the next band is the least at one k-point, among the states within 0.1 eV of the edge.", "Coordinates of k are in the reciprocal axes of the conventional cell.", "The remaining notes are on the crystal's structure and ground state.", "r²SCAN puts Cu's and Ag's filled d levels too high, so such a compound's gap is typically 0.6 to 1.1 eV too narrow, and can close."], "caution": "Some of these results are doubtful; see the notes after them.", "values": {"electron_mass_mₑ": 0.45, "electron_masses_by_direction_mₑ": {"in the ab plane": 0.32, "along c": 2.5}, "electron_density_of_states_mass_mₑ": 0.58, "effective_density_of_conduction_states_at_300_K_per_cm3": 1.1e+19, "conduction_bottom_at": "Γ", "distance_to_the_next_conduction_band_eV": 1.79, "hole_mass_mₑ": 0.66, "hole_masses_by_direction_mₑ": {"in the ab plane": 0.73, "along c": 0.56}, "hole_density_of_states_mass_mₑ": 1.9, "effective_density_of_valence_states_at_300_K_per_cm3": 6.7e+19, "valence_top_at": "zone-boundary point k = (0.5, 0, 0.5)", "distance_to_the_next_valence_band_eV": 0.16}, "structure": {"cell": {"a": 7.89, "c": 18.86}, "sites": [["Ag", "9d", 0.5, 0, 0.5], ["Y", "9e", 0.5, 0, 0], ["Sn", "3a", 0, 0, 0], ["S", "6c", 0, 0, 0.2554], ["S", "18h", 0.1564, 0.8436, 0.0779]], "relaxed_in": "r²SCAN", "starting_structure": "a calculated one from the Alexandria database"}, "ground_state": {"method": "r²SCAN", "program": "dft", "energy_above_hull_meV_per_atom": 43, "magnetic_order": "none"}, "notes_on_the_results": {"notes": ["The gap of these bands, 0.44 eV, is well under HSE06's with spin–orbit coupling, 1.05, so their edges may be other states than the real ones, or have other shapes."], "on_the_method": {"known_error": "These bands' gap is far from HSE06's, which our tests don't cover, and a light band's mass can then be off by a factor of two or more."}}, "run_times": {"this_property": ["r²SCAN single point with band energies (15 atoms, 4×4×4 k-mesh, bands at 28 k-points): 18 s on 4 vCPUs (AMD EPYC).", "r²SCAN single point with band energies, 5 runs (15 atoms, 4×4×4 k-mesh): from 12 s (bands at 90 k-points) to 22 s (bands at 320 k-points) on 16 vCPUs (AMD EPYC), summing to 84 s.", "BoltzTraP2, band interpolation and Boltzmann transport (15 atoms, 5 bands, 499 irreducible k-points): 15 s on 4 vCPUs (Intel Xeon).", "Together these used 25 vCPU-minutes."]}}